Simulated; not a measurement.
{"title": "Co-reactant's ligand exchange, on α-cristobalite SiO₂(101) with 4.9 single silanols per nm²: first Ti(OMe)₄ monomer binds at O–H and loses OMe as MeOH; and in this step H₂O replaces the grafted group's OMe with OH, releasing MeOH", "sort": "co-reactant's ligand exchange", "process": "Steps of this sort occur in a co-reactant's half-cycle of atomic layer deposition. These molecules and this surface are one of many combinations that were calculated for comparison, and need not be a working process.", "equation": "O–Ti(OMe)₃* + H₂O → O–Ti(OH)(OMe)₂* + MeOH", "notation": "A star marks what is bound to the surface. The atoms before a grafted atom count the surface's hydrogens that its ligands have taken, and it may be bonded to more. OMe is methoxo.", "surface": "α-cristobalite SiO₂(101) with 4.9 single silanols per nm², carrying the product of O–H* + Ti(OMe)₄ → O–Ti(OMe)₃* + MeOH. Its Ti atom is bonded to one O and one OH of the face's own", "molecules": ["Ti(OMe)₄, tetramethoxotitanium", "H₂O, water", "MeOH, methanol"], "series": [{"series": "on several surfaces: first Ti(OMe)₄ monomer binds at X–H and loses OMe as MeOH; and in this step H₂O replaces the grafted group's OMe with OH, releasing MeOH", "what_changes": "the surface", "here": "α-cristobalite SiO₂(101) with 4.9 single silanols per nm²"}, {"series": "on α-cristobalite SiO₂(101) with 4.9 single silanols per nm²: first M(OMe)₄ binds at O–H and loses OMe as MeOH; and in this step H₂O replaces the grafted group's OMe with OH, releasing MeOH", "what_changes": "the central atom M", "here": "Ti"}, {"series": "on α-cristobalite SiO₂(101) with 4.9 single silanols per nm²: first TiL₄ binds at O–H and loses L as HL; and in this step H₂O replaces the grafted group's L with OH, releasing HL", "what_changes": "the ligand L", "here": "OMe"}, {"series": "on α-cristobalite SiO₂(101) with 4.9 single silanols per nm²: first a precursor of Ti binds at O–H and loses OMe as MeOH; and in this step H₂O replaces the grafted group's OMe with OH, releasing MeOH", "what_changes": "the rest of the precursor", "here": "Ti(OMe)₄ monomer"}, {"series": "on α-cristobalite SiO₂(101) with 4.9 single silanols per nm²: first Ti(OMe)₄ monomer binds at O–H and loses OMe as MeOH; and in this step HY replaces the grafted group's OMe with Y, releasing MeOH", "what_changes": "the molecule HY", "here": "H₂O"}, {"series": "on α-cristobalite SiO₂(101) with 4.9 single silanols per nm²: first Ti(OMe)₄ monomer binds at O–H and loses OMe as MeOH; and in this step H₂O replaces the grafted group's OMe with OH, releasing MeOH, with or without a helper, whose own adsorption counts in energies from the gas", "what_changes": "the helping molecule", "here": "none"}], "method": {"slab": "The slab was cut from the bulk crystal, with two sheets of tetrahedra. Its lowest layers are held at the bulk's places, and their cut bonds are capped with H. Its top was annealed with the learned potential PET-MAD-S 1.6, and r²SCAN+rVV10 then chose among several forms. The cell has r²SCAN+rVV10's own lattice constants. For this record DFT relaxed all but the 40 held atoms of the slab's 127 (TiSi₃₂C₃H₂₄O₆₇), in a periodic cell of 12.86 by 12.86 Å at 99° (1.63 nm²) that is 25 Å high. Any DFT that went into making the slab beforehand, as for its lattice constants, was done in our DFT code, another plane-wave PAW code.", "dft": "Plane-wave PAW DFT in VASP 6.6.1, with a cutoff of 500 eV, the Γ point alone, Gaussian smearing of 0.01 eV and a dipole correction. Each gas is one molecule in a box, at the same cutoff. The PAW datasets are VASP's C_GW_new, H_GW, O_GW_new, Si and Ti_sv_GW, whose projectors are applied in real space on slabs. Structures were converged on r²SCAN+rVV10's own forces, to 0.03 eV/Å unless a doubt says otherwise, by our optimiser, in which a learned potential only chooses the next point. Each energy is then a single point from a fresh start, with its total moment held at a whole number. Where a closed shell on a slab had orbitals that polarise easily, or a narrow gap, a start with opposed moments was tried too, and a triplet if that won, if the gap was narrow or, in r²SCAN+rVV10, if one atom had filled and empty levels close together. A molecule with a small gap was tried at other total moments. Other methods began from r²SCAN+rVV10's moments, and on a slab kept an open shell's total. The lowest state is given, and that search can miss a lower one. The values in HSE06-D3(BJ), rev-vdW-DF2 and RPBE are such single points on r²SCAN+rVV10's structures, and not those methods' own minima or saddles. RPBE has no dispersion term, so can put a state that dispersion binds, as it does a large adsorbed molecule, far too high. Short launches in RPBE start each run, seed its spins, and print the charges of r²SCAN+rVV10's orbitals, which they then hold still. Their energies and forces, of which VASP can warn, aren't used.", "search": "Paths were searched with the potential PET-MAD (PET-MAD-S 1.6, learned from r²SCAN without spin), with D3(BJ) added. From 9 choices of reacting atoms it relaxed 224 poses with the bonds half made, tried to climb from 32 of them to saddles, and drove the bonds from 20 other starts, and found 44 paths, repeats included. The choices were of these sorts: at the grafted Ti, with the molecule's hydrogen going straight to the OMe; at the grafted Ti, with the molecule's proton passed on by an OH bonded to one Si; at the grafted Ti, with the molecule's proton passed on by an OH bonded to one Si and one Ti. A second learned potential made 181 further searches for saddles and relaxed 200 poses of the adsorbed gas. The path that is given began as the second potential's proposal. 10 of the lowest paths were then tried in DFT. The record gives one that runs downhill from the gas if there is one, and otherwise the lowest, preferring those without side reactions. Each saddle has a negative curvature in DFT, and was followed down on both sides. A lower path, or another reaction altogether, may exist. Any barrier between the gas and the path's start wasn't searched for in DFT.", "clusters": "A value “on a cluster” is the slab's in HSE06-D3(BJ), plus the named method's less HSE06-D3(BJ)'s on CH12O6SiTi, which is cut from each structure around the reacting atoms, with H on its 6 cut bonds. A gas is its own cluster. Those runs are PySCF's, all-electron and scalar-relativistic (X2C), with density fitting and no counterpoise correction. The functionals are in x2c-TZVPPall with added diffuse functions, and the VV10 and rVV10 terms are evaluated on densities that were converged without them. CCSD(T) is on restricted Hartree–Fock orbitals in x2c-TZVPPall, with a frozen core, and without the empty natural orbitals that MP2 and HSE06 hardly fill. MP2 adds those orbitals and the step to x2c-QZVPPall with diffuse functions, without extrapolating. Whatever the cluster leaves out, such as most of a molecule's binding by dispersion, stays the hybrid's. As a test of the cut, the change from r²SCAN+rVV10 to HSE06-D3(BJ) in the barrier differs by 0.04 eV between cluster and slab, or 13% of that value. In six other cases, ωB97M-V's values on a cluster lay a mean 0.07 eV (6%) from its values on the whole slab in our DFT code, mostly binding more, and 0.19 eV (25%) for one adsorption.", "zero_point_terms": "They are harmonic, from the vibrations of 15 atoms at and around the reacting bonds, with all the others held. Each is for r²SCAN+rVV10's own states, and needn't suit a method whose value is between others. DFT's are from central differences of 0.03 Å, which soften the turning of an X–H, so that a free H₂'s or HF's reads up to about 200i cm⁻¹. "}, "known_errors": ["This sort of step missed our check against measurements. Against 4 measured apparent activation energies, of silanes with silica's OH and of water with Al–CH₃, with zero-point terms added, r²SCAN+rVV10 was off by 0.27 eV on average (31% of their mean size), and too low in 2. On the same structures the error was 0.26 eV (30%) in HSE06-D3(BJ), 0.28 eV (33%) in rev-vdW-DF2, 0.48 eV (56%) in RPBE. Of 5 differences over 0.3 eV between those cases, r²SCAN+rVV10 had the right sign in 3, and was off by 0.45 eV (55%) on average. One reference was measured in supercritical CO₂, and one is our slope through two measured rates. No barrier of a metal precursor, or on a nitride, was checked. As a rough test of energies, one molecule's ligand exchanges in r²SCAN+rVV10 released this share of a whole cycle's measured heat, which includes the film's condensation: 72% for Al₂O₃. These checks, and any counts of repeated searches, are from calculations in our DFT code, another code. On our DFT code's structures for 81 cases, VASP's barriers and energies differed from that code's by a mean 0.016 eV in r²SCAN+rVV10 (1.4% of their mean size), by 0.009 eV or less in HSE06-D3(BJ) and RPBE (under 1%), and by 0.031 eV in rev-vdW-DF2 (3%). In the 38 quickest of 64 cases that were repeated whole, r²SCAN+rVV10's values differed by a median 0.013 eV (1%). But three of those searches ended with another path or site, and had values up to fourfold, or 1.5 eV, apart.", "In 97 random steps of this kind, searched with one potential, a second search with twice the tries found a path more than 0.1 eV lower, or one with no barrier, in 16, where barriers averaged 0.9 eV. Three slower ones hadn't ended, and neither search can find a mechanism that wasn't among its routes.", "In our DFT code, a finer k-mesh moved barriers and reaction energies by under 0.01 eV on average (under 1%), and by 0.17 eV at most.", "Energies are electronic ones, extrapolated to no smearing, with no zero-point, thermal or entropy terms and no spin–orbit coupling. They hold for this slab and coverage, and the slab's size wasn't varied for this case."], "reacting_bonds": {"site_and_mechanism": "at the grafted Ti, with the molecule's proton passed on by an OH bonded to one Si and one Ti", "bonds_to_form": ["Ti112–O128", "H129–O105", "H102–O119"], "bonds_to_break": ["O128–H129", "O105–H102"], "bonds_free_to_break_or_stay": ["Ti112–O119"]}, "outcome": "One saddle was found on the path. The path's largest rise is from the adsorbed complex to the products apart.", "values": [{"quantity": "barrier", "definition": "The energy of the saddle less that of the adsorbed complex. The path itself starts 0.25 eV above the latter, and no barrier between those two was calculated.", "eV": {"r²SCAN+rVV10": 0.32, "CCSD(T) on a cluster": 0.46, "HSE06-D3(BJ)": 0.36, "rev-vdW-DF2": 0.31, "RPBE": 0.27, "ωB97M-V on a cluster": 0.47}, "agreement": "The slab's 3 methods with dispersion span 0.05 eV, or 16% of r²SCAN+rVV10's value.", "zero_point_term_to_add_eV": {"r²SCAN+rVV10": -0.08}}, {"quantity": "saddle's energy from the gas", "definition": "The energy of the saddle less that of the reactants apart. It's negative where the saddle lies below the gas's level.", "eV": {"r²SCAN+rVV10": -0.48, "CCSD(T) on a cluster": -0.28, "HSE06-D3(BJ)": -0.38, "rev-vdW-DF2": -0.41, "RPBE": -0.02, "ωB97M-V on a cluster": -0.27}, "agreement": "The slab's 3 methods with dispersion agree on the sign, and span 0.10 eV, or 21% of r²SCAN+rVV10's value.", "zero_point_term_to_add_eV": {"r²SCAN+rVV10": 0.04}}, {"quantity": "reverse barrier", "definition": "The energy of the saddle less that of the path's end.", "eV": {"r²SCAN+rVV10": 0.19, "CCSD(T) on a cluster": 0.32, "HSE06-D3(BJ)": 0.23, "rev-vdW-DF2": 0.16, "RPBE": 0.23, "ωB97M-V on a cluster": 0.32}, "agreement": "The slab's 3 methods with dispersion span 0.07 eV, or 37% of r²SCAN+rVV10's value.", "zero_point_term_to_add_eV": {"r²SCAN+rVV10": -0.1}}, {"quantity": "largest rise", "definition": "Each method's own largest rise from one state to a later one, between the reactants and the products, among the states that it calculated. In r²SCAN+rVV10 it's from the adsorbed complex to the products apart.", "eV": {"r²SCAN+rVV10": 0.97, "CCSD(T) on a cluster": 0.92, "HSE06-D3(BJ)": 0.8, "rev-vdW-DF2": 0.85, "RPBE": 0.27, "ωB97M-V on a cluster": 0.86}, "agreement": "The slab's 3 methods with dispersion span 0.17 eV, or 18% of r²SCAN+rVV10's value.", "zero_point_term_to_add_eV": {"r²SCAN+rVV10": -0.07}}, {"quantity": "adsorption energy", "definition": "The energy of the adsorbed complex less that of the reactants apart. It's negative where the gas binds, before it reacts. Only places near the reacting sites were searched.", "eV": {"r²SCAN+rVV10": -0.8, "CCSD(T) on a cluster": -0.74, "HSE06-D3(BJ)": -0.74, "rev-vdW-DF2": -0.72, "RPBE": -0.29, "ωB97M-V on a cluster": -0.74}, "agreement": "The slab's 3 methods with dispersion agree on the sign, and span 0.08 eV, or 10% of r²SCAN+rVV10's value. RPBE, without dispersion, has the same sign as r²SCAN+rVV10.", "zero_point_term_to_add_eV": {"r²SCAN+rVV10": 0.12}}, {"quantity": "reaction energy", "definition": "The energy of the products apart less that of the reactants apart. It's negative where the step releases energy. The surface after was relaxed from this path's end, and may not be in its lowest form.", "eV": {"r²SCAN+rVV10": 0.17, "CCSD(T) on a cluster": 0.18, "HSE06-D3(BJ)": 0.06, "rev-vdW-DF2": 0.13, "RPBE": -0.18, "ωB97M-V on a cluster": 0.12}, "agreement": "The slab's 3 methods with dispersion agree on the sign, and span 0.11 eV, or 65% of r²SCAN+rVV10's value. RPBE, without dispersion, has the opposite sign to r²SCAN+rVV10.", "zero_point_term_to_add_eV": {"r²SCAN+rVV10": 0.05}}, {"quantity": "reaction energy to the lowest product found", "definition": "The same equation's energy, to the lowest product of a separate search over sites and conformers, which a learned potential proposed and DFT relaxed. No path to that product was calculated. This case's series take this value. Its route or site, before it relaxed: at the grafted Ti, with the molecule's proton passed on by an OH bonded to one Si. In it O97 is bonded to H129 and Si73; Ti112 is bonded to O124, O98, O119, O128 and O105; O128 is bonded to H130 and Ti112; H129 is bonded to O97. It's the lower of the two in r²SCAN+rVV10, but in HSE06-D3(BJ) and RPBE the product of the plain reaction energy lies lower.", "eV": {"r²SCAN+rVV10": 0.09, "HSE06-D3(BJ)": 0.12, "rev-vdW-DF2": 0.14, "RPBE": 0.07}, "agreement": "The slab's 3 methods with dispersion agree on the sign, and span 0.05 eV. RPBE, without dispersion, has the same sign as r²SCAN+rVV10."}, {"quantity": "reaction energy before anything leaves", "definition": "The energy of the path's end less that of the reactants apart.", "eV": {"r²SCAN+rVV10": -0.68, "CCSD(T) on a cluster": -0.59, "HSE06-D3(BJ)": -0.61, "rev-vdW-DF2": -0.57, "RPBE": -0.25, "ωB97M-V on a cluster": -0.59}, "agreement": "The slab's 3 methods with dispersion agree on the sign, and span 0.11 eV, or 16% of r²SCAN+rVV10's value. RPBE, without dispersion, has the same sign as r²SCAN+rVV10.", "zero_point_term_to_add_eV": {"r²SCAN+rVV10": 0.13}}, {"quantity": "desorption energy of what leaves", "definition": "The energy of the products apart less that of the path's end. It includes the surface's relaxation afterwards, and no barrier to it was searched for.", "eV": {"r²SCAN+rVV10": 0.85, "CCSD(T) on a cluster": 0.77, "HSE06-D3(BJ)": 0.67, "rev-vdW-DF2": 0.71, "RPBE": 0.07, "ωB97M-V on a cluster": 0.71}, "agreement": "The slab's 3 methods with dispersion agree on the sign, and span 0.18 eV, or 21% of r²SCAN+rVV10's value. RPBE, without dispersion, has the same sign as r²SCAN+rVV10.", "zero_point_term_to_add_eV": {"r²SCAN+rVV10": -0.08}}], "rate_constants": {"about": "log₁₀ of rates in s⁻¹ over one saddle at one site, by harmonic transition-state theory. Each takes its method's energies, and r²SCAN+rVV10's quantum vibrations of the atoms that the zero-point terms cover, with those under 50 cm⁻¹ raised to that. The spread is that of the methods with dispersion. It isn't the whole error, since tunnelling, other paths, anharmonic motion and the other atoms' entropy are left out. None is given where a barrier is too low for the theory, or from a molecule that the method binds by under 3kT. They haven't been checked against measurements, and aren't rates of growth or etching.", "tables": [{"of": "From the gas over the saddle. It's for a free site and an ideal gas at 1 Torr, and holds while adsorbed molecules mostly desorb again. None is given where they would mostly fill the site. The products lie above this saddle, so the whole step can be far slower.", "rates": [{"celsius": 200, "log10_per_second": {"r²SCAN+rVV10": null, "CCSD(T) on a cluster": 4.5, "HSE06-D3(BJ)": null, "rev-vdW-DF2": null, "RPBE": 1.8, "ωB97M-V on a cluster": 4.4}}, {"celsius": 300, "log10_per_second": {"r²SCAN+rVV10": null, "CCSD(T) on a cluster": 4.0, "HSE06-D3(BJ)": 4.9, "rev-vdW-DF2": null, "RPBE": 1.7, "ωB97M-V on a cluster": 3.9}}, {"celsius": 400, "log10_per_second": {"r²SCAN+rVV10": null, "CCSD(T) on a cluster": 3.6, "HSE06-D3(BJ)": 4.3, "rev-vdW-DF2": 4.6, "RPBE": 1.6, "ωB97M-V on a cluster": 3.5}}]}, {"of": "From the adsorbed complex over the saddle. The molecule can desorb instead, so this doesn't rank gases by how readily they react. The products lie above this saddle, so the whole step can be far slower.", "rates": [{"celsius": 100, "log10_per_second": {"r²SCAN+rVV10": 9.1, "CCSD(T) on a cluster": 7.3, "HSE06-D3(BJ)": 8.7, "rev-vdW-DF2": 9.3, "RPBE": 9.9, "ωB97M-V on a cluster": 7.1}, "spread_in_decades": 2.2}, {"celsius": 200, "log10_per_second": {"r²SCAN+rVV10": 9.7, "CCSD(T) on a cluster": 8.3, "HSE06-D3(BJ)": 9.4, "rev-vdW-DF2": 9.8, "RPBE": 10.3, "ωB97M-V on a cluster": 8.1}, "spread_in_decades": 1.7}, {"celsius": 300, "log10_per_second": {"r²SCAN+rVV10": 10.1, "CCSD(T) on a cluster": 8.9, "HSE06-D3(BJ)": 9.8, "rev-vdW-DF2": 10.2, "RPBE": 10.6, "ωB97M-V on a cluster": 8.8}, "spread_in_decades": 1.4}, {"celsius": 400, "log10_per_second": {"r²SCAN+rVV10": 10.4, "CCSD(T) on a cluster": 9.3, "HSE06-D3(BJ)": 10.1, "rev-vdW-DF2": 10.5, "RPBE": null, "ωB97M-V on a cluster": 9.2}, "spread_in_decades": 1.3}]}, {"of": "Backwards from the path's end over the saddle. The molecule can desorb instead, so this doesn't rank gases by how readily they react.", "rates": [{"celsius": 100, "log10_per_second": {"r²SCAN+rVV10": 11.4, "CCSD(T) on a cluster": 9.7, "HSE06-D3(BJ)": 10.9, "rev-vdW-DF2": 11.8, "RPBE": null, "ωB97M-V on a cluster": 9.6}, "spread_in_decades": 2.2}, {"celsius": 200, "log10_per_second": {"r²SCAN+rVV10": 11.6, "CCSD(T) on a cluster": 10.3, "HSE06-D3(BJ)": 11.3, "rev-vdW-DF2": 12.0, "RPBE": null, "ωB97M-V on a cluster": 10.3}, "spread_in_decades": 1.7}, {"celsius": 300, "log10_per_second": {"r²SCAN+rVV10": 11.8, "CCSD(T) on a cluster": 10.7, "HSE06-D3(BJ)": 11.5, "rev-vdW-DF2": 12.1, "RPBE": null, "ωB97M-V on a cluster": 10.7}, "spread_in_decades": 1.4}, {"celsius": 400, "log10_per_second": {"r²SCAN+rVV10": 11.9, "CCSD(T) on a cluster": 11.0, "HSE06-D3(BJ)": 11.7, "rev-vdW-DF2": 12.2, "RPBE": null, "ωB97M-V on a cluster": 11.0}, "spread_in_decades": 1.2}]}]}, "notes": ["HSE06-D3(BJ)'s exact exchange is on VASP's coarser grid (PRECFOCK = Fast). "], "states": {"about": "All of these are r²SCAN+rVV10's, unless a key names another method. An atom's number is its place in the cell, and a bonded neighbour is any atom within about 1.3 times the sum of the covalent radii, which at a saddle can be a mere contact. Energies count from the surface before the step, with any arriving gas far away. An imaginary wavenumber is from DFT's curvature along a direction that the optimiser's model gave, so its size is roughly a lower limit. Stiff vibrations are the harmonic ones above 1300 cm⁻¹, of the atoms around the reacting bonds alone. A slab's gap and edges are those of the whole thin slab at its k-points, surface states and underside included, so they aren't the material's own. Where a molecule has no bound empty level, its LUMO is a state of its box. The dipole is the whole cell's, and is positive where its positive end is on top. Bader's charges are from VASP's smooth valence density, in basins that critic2 found, and in tests lay up to 0.23 e from those of our DFT code (about 6% of Si's, and 10% of H's). ", "in_order": [{"state": "the surface before the step", "is": "a minimum", "lengths_Å": {"H102–O119": 3.55, "O105–H102": 0.97, "Ti112–O119": 1.85}, "stiff_vibrations_per_cm": [1463, 1479, 1483, 2991, 3062, 3080, 3741], "bonded_neighbours_Å": {"H102": "O105 0.97", "O105": "H102 0.97, Si81 1.64, Ti112 2.50", "Ti112": "O124 1.79, O114 1.81, O98 1.84, O119 1.85, O105 2.50", "O119": "C118 1.42, Ti112 1.85"}, "bader_charges_e": {"H102": 0.69, "O105": -1.49, "Ti112": 2.27, "O119": -1.17}, "gap_eV": {"r²SCAN+rVV10": 4.32, "HSE06-D3(BJ)": 5.65}, "band_edges_from_the_vacuum_eV": {"r²SCAN+rVV10": {"highest_filled": -6.81, "lowest_empty": -2.48}, "HSE06-D3(BJ)": {"highest_filled": -7.62, "lowest_empty": -1.96}}, "dipole_e_Å": 0.22}, {"state": "the arriving gas", "is": "a molecule of H₂O", "lengths_Å": {"O128–H129": 0.96}, "stiff_vibrations_per_cm": [1629, 3778, 3882], "bonded_neighbours_Å": {"O128": "H129 0.96, H130 0.96", "H129": "O128 0.96"}, "bader_charges_e": {"O128": -1.25, "H129": 0.62}, "homo_lumo_gap_eV": {"r²SCAN+rVV10": 7.19, "HSE06-D3(BJ)": 7.95}}, {"state": "the adsorbed complex", "is": "a minimum off the path, the lowest that was found with the gas whole, which may lie at another site", "energy_eV": -0.8, "lengths_Å": {"O128–H129": 0.96, "O128–H102": 1.74, "O128–H101": 1.75}, "bonded_neighbours_Å": {"H101": "O97 0.98", "H102": "O105 0.98", "O128": "H129 0.96, H130 0.98", "H129": "O128 0.96"}, "bader_charges_e": {"H101": 0.7, "H102": 0.72, "O128": -1.33, "H129": 0.67, "sum over the atoms from the gas": 0.03}, "gap_eV": {"r²SCAN+rVV10": 4.21, "HSE06-D3(BJ)": 5.54}, "dipole_e_Å": 0.41}, {"state": "the path's start", "is": "a minimum", "energy_eV": -0.55, "lengths_Å": {"Ti112–O128": 2.13, "H129–O105": 1.63, "H102–O119": 1.53, "O128–H129": 1.0, "O105–H102": 1.03, "Ti112–O119": 1.96}, "other_bonds_since_the_reactants": "O105–Ti112 parted"}, {"state": "the saddle", "is": "a saddle", "energy_eV": -0.48, "lengths_Å": {"Ti112–O128": 2.06, "H129–O105": 1.42, "H102–O119": 1.15, "O128–H129": 1.05, "O105–H102": 1.27, "Ti112–O119": 2.08}, "angles_deg": {"H129–O128–Ti112": 110, "O119–Ti112–O128": 80, "O128–H129–O105": 162, "H102–O105–H129": 81, "O105–H102–O119": 167, "Ti112–O119–H102": 107}, "imaginary_wavenumber_per_cm": 256, "bonded_neighbours_Å": {"H102": "O119 1.15", "O105": "Si81 1.59", "Ti112": "O114 1.79, O124 1.80, O98 1.83, O128 2.06, O119 2.08", "O119": "H102 1.15, C118 1.43, Ti112 2.08", "O128": "H130 0.97, H129 1.05, Ti112 2.06", "H129": "O128 1.05"}, "bader_charges_e": {"H102": 0.65, "O105": -1.49, "Ti112": 2.29, "O119": -1.21, "O128": -1.33, "H129": 0.69}, "gap_eV": {"r²SCAN+rVV10": 4.53, "HSE06-D3(BJ)": 5.84}, "dipole_e_Å": 0.48, "other_bonds_since_the_reactants": "O105–Ti112 parted"}, {"state": "the path's end", "is": "a minimum", "energy_eV": -0.68, "lengths_Å": {"Ti112–O128": 1.89, "H129–O105": 1.01, "H102–O119": 0.99, "O128–H129": 1.55, "O105–H102": 1.74, "Ti112–O119": 2.3}, "bonded_neighbours_Å": {"H102": "O119 0.99", "O105": "H129 1.01, Si81 1.61", "Ti112": "O114 1.78, O124 1.82, O98 1.85, O128 1.89, O119 2.30", "O119": "H102 0.99, C118 1.44, Ti112 2.30", "O128": "H130 0.97, Ti112 1.89", "H129": "O105 1.01"}, "bader_charges_e": {"H102": 0.66, "O105": -1.52, "Ti112": 2.28, "O119": -1.22, "O128": -1.27, "H129": 0.7}, "gap_eV": {"r²SCAN+rVV10": 4.48, "HSE06-D3(BJ)": 5.82}, "dipole_e_Å": 0.39, "other_bonds_since_the_reactants": "O105–Ti112 parted"}, {"state": "the surface after the step", "is": "a minimum", "lengths_Å": {"Ti112–O128": 1.83, "H129–O105": 0.98, "O128–H129": 1.7}, "stiff_vibrations_per_cm": [3344, 3576], "bonded_neighbours_Å": {"O105": "H129 0.98, Si81 1.60", "Ti112": "O114 1.76, O124 1.78, O128 1.83, O98 1.84", "O128": "H130 0.97, Ti112 1.83", "H129": "O105 0.98"}, "bader_charges_e": {"O105": -1.53, "Ti112": 2.26, "O128": -1.25, "H129": 0.72}, "gap_eV": {"r²SCAN+rVV10": 5.05, "HSE06-D3(BJ)": 6.38}, "band_edges_from_the_vacuum_eV": {"r²SCAN+rVV10": {"highest_filled": -7.28, "lowest_empty": -2.22}, "HSE06-D3(BJ)": {"highest_filled": -8.11, "lowest_empty": -1.72}}, "dipole_e_Å": 0.26, "other_bonds_since_the_reactants": "O105–Ti112 parted"}, {"state": "the leaving gas", "is": "a molecule of CH₄O", "lengths_Å": {"H102–O119": 0.96}, "stiff_vibrations_per_cm": [1367, 1467, 1488, 1501, 2983, 3037, 3109, 3797], "bonded_neighbours_Å": {"H102": "O119 0.96", "O119": "H102 0.96, C118 1.42"}, "bader_charges_e": {"H102": 0.61, "O119": -1.17}, "homo_lumo_gap_eV": {"r²SCAN+rVV10": 6.38, "HSE06-D3(BJ)": 7.05}}]}, "structures": {"about": "Positions in Å of the reacting groups and the atoms that hold them, with the vacuum along +z. The slab is periodic in its plane, so two bonded atoms may be printed a cell apart. The minima and saddles are r²SCAN+rVV10's.", "the path's start": "Si81 5.10 12.35 12.83; O98 1.18 11.27 13.75; H102 4.06 12.25 14.81; O105 4.87 11.84 14.34; Ti112 1.65 10.86 15.47; O114 1.13 9.14 15.64; C118 3.11 13.10 16.84; O119 2.77 12.47 15.61; H120 2.22 13.24 17.45; H121 3.56 14.08 16.63; H122 3.84 12.50 17.40; O124 0.49 11.54 16.68; O128 3.58 9.94 15.49; H129 4.26 10.50 15.05; H130 3.71 9.05 15.11", "the saddle": "Si81 5.10 12.35 12.86; O98 1.19 11.22 13.81; H102 3.84 12.32 14.92; O105 4.86 11.84 14.35; Ti112 1.79 10.73 15.47; O114 1.28 9.03 15.60; C118 3.26 13.14 16.75; O119 2.88 12.51 15.52; H120 2.37 13.29 17.36; H121 3.72 14.11 16.52; H122 3.98 12.53 17.30; O124 0.82 11.41 16.83; O128 3.71 9.98 15.42; H129 4.35 10.66 14.94; H130 3.90 9.11 15.04", "the path's end": "Si81 5.11 12.34 12.83; O98 1.19 11.21 13.80; H102 3.54 12.60 15.02; O105 4.99 11.88 14.37; Ti112 1.76 10.58 15.44; O114 1.17 8.90 15.45; C118 3.03 13.27 16.80; O119 2.70 12.68 15.53; H120 2.11 13.33 17.37; H121 3.45 14.27 16.64; H122 3.76 12.65 17.33; O124 0.92 11.20 16.93; O128 3.58 10.08 15.47; H129 4.53 11.05 14.71; H130 3.83 9.20 15.15"}, "run_times": ["search for the lowest product with the learned potential PET-MAD and D3(BJ), 2 runs (130 to 133 atoms): 604 to 687 s each on 16 vCPUs (AMD EPYC).", "first guesses at the step's saddles with the learned potential PET-MAD and D3(BJ), 2 runs (130 to 133 atoms): 434 to 537 s each on 16 vCPUs (AMD EPYC, Intel Xeon).", "relaxations with a learned potential, and not DFT, 3 runs (124 to 130 atoms): 18 to 64 s each on one shared H100.", "checks of the proposed structures with the learned potential PET-MAD and D3(BJ), 3 runs (130 to 133 atoms): 95 to 567 s each on 8 vCPUs (AMD EPYC).", "search for the step's paths with the learned potential PET-MAD and D3(BJ) (130 atoms): 5,717 s on 16 vCPUs (AMD EPYC).", "searches for saddles and their ends with a learned potential, and not DFT, 3 runs (130 atoms): 16 to 420 s each on one shared H100.", "single points of a molecule or a capped cluster in HSE06-D3(BJ), ωB97M-V, r²SCAN+rVV10, in a triple-zeta basis, in PySCF, 7 runs (3 to 21 atoms): 15 to 210 s each on 8 vCPUs (AMD EPYC, Intel Xeon).", "CCSD(T) of a molecule or a capped cluster in a triple-zeta basis, with MP2 in a quadruple-zeta one, in PySCF, 5 runs (15 to 21 atoms): 431 to 2,177 s each on 16 vCPUs (AMD EPYC).", "CCSD(T) of a molecule or a capped cluster in a triple-zeta basis, with MP2 in a quadruple-zeta one, in PySCF, 2 runs (3 to 6 atoms): 9 to 11 s each on 8 vCPUs (AMD EPYC, Intel Xeon)."]}